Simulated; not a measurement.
{"material": "amorphous SiO₂/largely crystalline HfO₂ with an oxide layer of 75% La and 25% Hg", "family": "dipole layers between amorphous silica and largely crystalline hafnia", "design": {"dopant": "La", "codopant": "Hg", "share": 25}, "added_cations_1e14_per_cm2": {"Hg": 1.81, "La": 5.44}, "method": "Learned potentials made this structure. NEP89 quenched the two films, and PET-MAD relaxed them, and then, with every mass set to 25 u, melted the middle of the stack at 5000 K, held it at 3200 K for 4.5 ps, cooled it to 1400 K in 9 ps and then to 100 K, and relaxed it. r²SCAN at 500 eV (PAW, Γ point, dipole correction) then relaxed it for up to 12 steps, towards 0.12 eV/Å. Atoms tagged 0 stayed where the potentials put them, and those tagged 2 moved as one body. The undoped stacks' and crystalline oxides' values were calculated beforehand in the DFT code, with the same PAW files. A threshold shift is the vacuum step of a blank, which is the same stack with a layer of HfO₂, less this stack's.", "check_against_measurements": "This method missed its check: for six elements, differences between mean shifts were 0.32 V off, where 0.25 was allowed and predicting no change gives 0.44. That supports a large change's direction, and not its size. The other quantities are unchecked. No measured shift was compared for Hg.", "limits": "There is no silicon channel, gate metal or fixed charge, and the layer was put at the interface by hand. The potentials have no explicit long-range electrostatics. PET-MAD's energies favour large dipoles more than r²SCAN's do, so it probably exaggerates differences between layers. The slab's free faces can set its gap. The melt's height is fixed by an assumed volume for each oxide, which the added thickness mostly repeats.", "note": "This is one small glass. Its step scatters from glass to glass by 0.6 to 1.2 V, depending on the layer, so only the mean of many is a prediction. A state's shares are as the DFT code divides it among the atoms, and another division would give other shares.", "zero_of_the_shifts": "The blank only adds HfO₂ to HfO₂, which should shift nothing, yet its vacuum step lies 0.26 ± 0.05 V from that of the stack with no layer, for an unknown cause. So the zero of these shifts is unsure by about that much, and those from the blank were mostly more negative than the measured ones.", "threshold_shift_of_all_cells_V": {"mean": -0.756, "standard_error": 0.068, "cells": 102, "mean_from_the_stack_with_no_layer": -0.483}, "r2SCAN": {"vacuum_step_hafnia_less_silica_eV": -0.608, "slab_gap_eV": 3.802, "highest_filled_state_shares": {"O": 0.95, "Si": 0.0, "Hf": 0.05, "La": 0.0, "Hg": 0.0}, "lowest_empty_state_shares": {"O": 0.54, "Si": 0.03, "Hf": 0.04, "La": 0.07, "Hg": 0.32}, "threshold_shift_V": -0.761, "largest_force_left_eV_per_angstrom": 0.073, "dopants": {"Hg": {"effective_coordination_number": 2.14, "oxygen_bond_angstrom": 2.014, "share_of_its_oxygens_on_Si": 0.6, "share_of_its_oxygens_on_Hf": 0.4}, "La": {"effective_coordination_number": 5.38, "oxygen_bond_angstrom": 2.426, "share_of_its_oxygens_on_Si": 0.54, "share_of_its_oxygens_on_Hf": 0.46}}, "Si_O_Si_bridges": 41, "oxygens_on_one_Si": 14, "O_O_bonds": 0}, "structure_from_the_learned_potentials": {"cell_angstrom": [10.5, 10.5, 29.0], "elements": "O O Si O O O O Si Si O O Si O O O Si O O Si Si Si O O Si O O O Si O O Si Si O O O O O Si Si O O O Si Si O O Si O O Si O O O O O O O O O Si O Si Si O O O O Si Si O O Si Hf O O O Hf Hf O O O Hf O Hf O Hf Hf O O Hf Hf O O O O Hf O O O O Hf Hf O Hf Hf O O O O O O O O O Hf Hf Hf Hf O O O O O Hf O O Hf O O O O Hf O O O Hf Hf O O O Hf O O O La La O Hg O O La O La La O O O O O O La Hg O", "tags": "1000101110101100011011011111001100111011010100010001010111100101000010001122121211112122222221222112121221121122111212221221111111121222112212211111111111111111111", "positions_angstrom": [[9.635, 3.213, 9.486], [0.514, 7.755, 7.853], [7.578, 5.099, 5.891], [5.448, 2.96, 7.245], [9.286, 6.457, 14.291], [6.96, 9.418, 5.674], [0.976, 7.923, 15.075], [9.08, 4.641, 10.032], [3.454, 0.035, 9.251], [1.35, 4.02, 5.307], [7.266, 10.028, 12.607], [0.034, 3.964, 6.291], [0.736, 1.311, 10.423], [2.616, 2.01, 12.149], [3.249, 5.728, 5.537], [6.077, 6.374, 8.145], [7.47, 6.648, 5.317], [9.469, 5.953, 9.168], [9.76, 1.621, 9.86], [3.808, 7.034, 6.301], [5.883, 4.687, 10.401], [7.529, 4.315, 10.477], [5.039, 7.69, 5.472], [7.32, 0.992, 11.776], [1.025, 6.532, 12.811], [7.002, 8.967, 10.281], [6.22, 0.907, 10.567], [2.133, 3.282, 12.986], [6.71, 7.757, 7.578], [0.316, 5.029, 7.483], [6.25, 10.178, 9.466], [1.755, 0.758, 11.576], [4.504, 6.445, 7.675], [2.979, 3.756, 7.378], [8.744, 1.173, 11.018], [2.927, 10.477, 10.767], [7.424, 7.219, 12.438], [4.164, 3.02, 8.202], [0.419, 6.579, 14.411], [7.327, 9.392, 16.252], [4.05, 3.232, 5.054], [1.36, 6.122, 9.951], [5.555, 2.891, 5.639], [6.758, 8.545, 11.888], [9.461, 0.794, 8.485], [3.743, 1.508, 8.611], [9.966, 0.881, 6.955], [4.768, 9.62, 9.214], [0.534, 10.145, 6.643], [2.902, 4.169, 5.787], [2.411, 9.718, 8.382], [6.0, 6.163, 9.72], [6.595, 4.036, 5.127], [5.471, 4.796, 11.936], [0.008, 2.388, 6.679], [7.134, 2.122, 12.889], [5.302, 4.561, 17.464], [2.115, 4.516, 11.854], [1.146, 10.398, 12.764], [0.559, 6.25, 8.493], [9.084, 4.483, 5.725], [5.374, 5.554, 16.154], [1.488, 8.949, 7.297], [4.81, 3.808, 9.52], [8.576, 0.774, 6.145], [6.12, 1.372, 5.464], [6.996, 5.216, 7.426], [7.029, 0.372, 6.4], [0.932, 5.571, 11.482], [2.605, 8.134, 6.411], [6.599, 0.377, 8.024], [6.583, 7.89, 5.954], [10.472, 3.152, 15.567], [3.258, 9.192, 20.295], [6.523, 5.642, 23.938], [1.604, 0.394, 22.132], [4.061, 3.976, 19.75], [2.715, 9.141, 22.414], [2.89, 3.675, 18.119], [9.38, 3.892, 21.933], [0.194, 2.211, 19.915], [1.539, 2.093, 18.363], [5.911, 0.03, 18.933], [9.505, 3.909, 19.678], [4.08, 2.144, 23.902], [1.738, 9.186, 18.783], [0.128, 0.39, 23.519], [4.134, 0.394, 21.938], [9.329, 2.143, 23.893], [2.718, 2.143, 22.423], [7.965, 5.641, 22.41], [9.328, 5.646, 23.889], [6.524, 9.137, 23.938], [2.889, 2.176, 20.265], [1.272, 2.142, 23.946], [5.379, 0.388, 23.523], [4.131, 3.891, 21.939], [3.591, 0.55, 14.829], [0.519, 0.247, 18.223], [6.85, 3.889, 22.131], [4.216, 7.252, 19.845], [5.378, 7.389, 23.516], [6.596, 6.499, 16.615], [5.378, 3.89, 23.524], [7.966, 2.141, 22.416], [3.906, 6.137, 15.763], [2.924, 5.65, 20.253], [1.601, 3.892, 22.132], [7.864, 3.9, 18.41], [9.902, 1.163, 15.396], [9.378, 7.39, 21.927], [6.851, 0.39, 22.128], [8.236, 5.68, 20.273], [0.478, 7.77, 18.129], [6.983, 1.988, 18.525], [0.126, 3.891, 23.521], [7.267, 9.132, 18.299], [2.715, 5.643, 22.416], [1.27, 5.644, 23.94], [9.382, 0.395, 21.931], [5.35, 2.398, 19.626], [4.129, 7.389, 21.932], [6.523, 2.138, 23.942], [4.241, 0.591, 19.833], [8.195, 2.062, 20.285], [0.071, 3.51, 17.683], [9.638, 0.391, 19.822], [8.369, 7.328, 18.273], [5.429, 5.49, 19.908], [0.826, 5.253, 15.313], [3.022, 0.44, 18.264], [0.126, 7.391, 23.513], [8.301, 9.176, 20.165], [1.597, 7.392, 22.121], [4.081, 9.139, 23.888], [7.965, 9.14, 22.408], [6.93, 5.794, 18.571], [5.914, 7.769, 18.97], [6.849, 7.391, 22.121], [1.272, 9.138, 23.938], [9.726, 7.348, 19.767], [9.33, 9.142, 23.884], [4.079, 5.644, 23.894], [8.354, 0.49, 18.214], [4.024, 5.874, 13.394], [7.708, 1.121, 15.051], [5.796, 4.856, 14.716], [4.369, 9.844, 13.478], [3.279, 3.75, 14.022], [0.722, 3.031, 13.674], [1.68, 5.852, 17.535], [0.392, 9.147, 20.268], [7.703, 4.751, 13.288], [4.047, 2.581, 15.975], [8.6, 3.477, 15.021], [5.138, 8.407, 12.307], [9.918, 4.922, 11.456], [3.07, 7.63, 18.269], [6.235, 1.871, 16.663], [0.176, 5.543, 19.527], [1.255, 10.376, 15.03], [8.225, 7.889, 15.267], [1.758, 2.059, 16.268]]}, "structure_after_r2SCAN": {"cell_angstrom": [10.5, 10.5, 29.0], "elements": "O O Si O O O O Si Si O O Si O O O Si O O Si Si Si O O Si O O O Si O O Si Si O O O O O Si Si O O O Si Si O O Si O O Si O O O O O O O O O Si O Si Si O O O O Si Si O O Si Hf O O O Hf Hf O O O Hf O Hf O Hf Hf O O Hf Hf O O O O Hf O O O O Hf Hf O Hf Hf O O O O O O O O O Hf Hf Hf Hf O O O O O Hf O O Hf O O O O Hf O O O Hf Hf O O O Hf O O O La La O Hg O O La O La La O O O O O O La Hg O", "tags": "1000101110101100011011011111001100111011010100010001010111100101000010001122121211112122222221222112121221121122111212221221111111121222112212211111111111111111111", "positions_angstrom": [[9.671, 3.254, 9.439], [0.514, 7.755, 7.853], [7.578, 5.099, 5.891], [5.448, 2.96, 7.245], [9.544, 6.897, 14.049], [6.96, 9.418, 5.674], [1.352, 8.213, 14.823], [9.147, 4.673, 10.021], [3.447, 0.038, 9.258], [1.35, 4.02, 5.307], [7.31, 10.156, 12.55], [0.034, 3.964, 6.291], [0.796, 1.402, 10.356], [2.764, 2.165, 11.968], [3.249, 5.728, 5.537], [6.077, 6.374, 8.145], [7.47, 6.648, 5.317], [9.493, 5.995, 9.157], [9.804, 1.666, 9.826], [3.808, 7.034, 6.301], [5.934, 4.7, 10.384], [7.599, 4.381, 10.465], [5.039, 7.69, 5.472], [7.349, 1.114, 11.715], [1.224, 6.782, 12.546], [7.042, 9.032, 10.251], [6.234, 0.98, 10.526], [2.347, 3.493, 12.761], [6.71, 7.757, 7.578], [0.316, 5.029, 7.483], [6.247, 10.223, 9.465], [1.819, 0.911, 11.538], [4.504, 6.445, 7.675], [2.979, 3.756, 7.378], [8.79, 1.234, 10.985], [2.921, 10.496, 10.771], [7.425, 7.361, 12.425], [4.164, 3.02, 8.202], [0.671, 6.94, 14.137], [7.619, 9.899, 15.935], [4.05, 3.232, 5.054], [1.461, 6.204, 9.832], [5.555, 2.891, 5.639], [6.789, 8.693, 11.861], [9.461, 0.794, 8.485], [3.743, 1.508, 8.611], [9.966, 0.881, 6.955], [4.772, 9.638, 9.236], [0.534, 10.145, 6.643], [2.902, 4.169, 5.787], [2.411, 9.718, 8.382], [6.018, 6.186, 9.715], [6.595, 4.036, 5.127], [5.552, 4.885, 11.911], [0.008, 2.388, 6.679], [7.166, 2.285, 12.775], [5.58, 5.227, 17.384], [2.312, 4.695, 11.622], [1.193, 10.667, 12.781], [0.559, 6.25, 8.493], [9.084, 4.483, 5.725], [5.632, 6.018, 15.942], [1.488, 8.949, 7.297], [4.856, 3.814, 9.506], [8.576, 0.774, 6.145], [6.12, 1.372, 5.464], [6.996, 5.216, 7.426], [7.029, 0.372, 6.4], [1.068, 5.687, 11.353], [2.605, 8.134, 6.411], [6.599, 0.377, 8.024], [6.583, 7.89, 5.954], [10.782, 3.614, 15.33], [3.659, 9.938, 19.925], [6.929, 6.401, 23.552], [2.01, 1.153, 21.746], [4.477, 4.75, 19.303], [3.121, 9.9, 22.028], [3.207, 4.398, 17.717], [9.787, 4.651, 21.547], [0.581, 2.928, 19.633], [1.918, 2.83, 18.089], [6.307, 0.751, 18.654], [9.896, 4.634, 19.298], [4.487, 2.903, 23.516], [2.123, 9.928, 18.471], [0.534, 1.149, 23.133], [4.54, 1.153, 21.552], [9.735, 2.902, 23.507], [3.124, 2.902, 22.036], [8.371, 6.4, 22.024], [9.734, 6.405, 23.503], [6.93, 9.896, 23.552], [3.282, 2.946, 19.88], [1.678, 2.901, 23.56], [5.786, 1.147, 23.137], [4.537, 4.65, 21.552], [3.781, 0.881, 14.692], [0.898, 0.975, 17.908], [7.256, 4.648, 21.745], [4.585, 7.996, 19.466], [5.784, 8.148, 23.13], [6.937, 6.931, 16.204], [5.785, 4.649, 23.138], [8.373, 2.9, 22.03], [4.196, 6.67, 15.527], [3.314, 6.393, 19.832], [2.007, 4.651, 21.746], [8.221, 4.631, 18.065], [10.214, 1.611, 15.228], [9.784, 8.149, 21.541], [7.257, 1.149, 21.742], [8.643, 6.43, 19.897], [0.827, 8.582, 17.733], [7.351, 2.736, 18.188], [0.532, 4.65, 23.135], [7.62, 9.854, 17.981], [3.121, 6.402, 22.03], [1.677, 6.403, 23.554], [9.789, 1.154, 21.545], [5.737, 3.131, 19.296], [4.535, 8.148, 21.546], [6.93, 2.897, 23.556], [4.632, 1.35, 19.481], [8.591, 2.791, 19.897], [0.381, 4.144, 17.403], [10.006, 1.132, 19.448], [8.721, 8.047, 17.894], [5.836, 6.281, 19.647], [1.108, 5.621, 15.005], [3.421, 1.189, 17.904], [0.532, 8.15, 23.127], [8.691, 9.905, 19.789], [2.004, 8.151, 21.735], [4.487, 9.898, 23.502], [8.371, 9.899, 22.022], [7.297, 6.523, 18.263], [6.25, 8.472, 18.501], [7.255, 8.15, 21.735], [1.679, 9.897, 23.552], [10.11, 8.087, 19.375], [9.736, 9.901, 23.498], [4.485, 6.403, 23.508], [8.71, 1.214, 17.811], [4.156, 6.192, 13.201], [8.027, 1.546, 14.889], [5.895, 5.069, 14.63], [4.496, 10.075, 13.425], [3.48, 4.014, 13.772], [0.907, 3.355, 13.41], [2.027, 6.593, 17.122], [0.779, 9.873, 19.935], [7.84, 5.091, 13.209], [4.345, 2.97, 15.688], [8.87, 3.892, 14.822], [5.171, 8.573, 12.263], [10.057, 5.009, 11.392], [3.419, 8.382, 17.893], [6.539, 2.49, 16.373], [0.552, 6.291, 19.109], [1.468, 10.744, 15.032], [8.511, 8.366, 14.99], [2.034, 2.622, 15.998]]}, "run_times": ["melt and quench of 2 cells with the learned potential PET-MAD, 64 runs (163 atoms): 2,840 to 6,545 s each on 4 vCPUs (AMD EPYC, Intel Xeon).", "r²SCAN relaxation, 112 runs (163 atoms): 130 to 1,193 s each on 16 vCPUs (AMD EPYC, Intel Xeon).", "HSE06 single point, 4 runs (163 atoms): 837 to 1,008 s each on 16 vCPUs (Intel Xeon)."]}